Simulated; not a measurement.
{"formula": "NaCu2NbS4", "space_group": "Ama2", "property": "second-order optical susceptibility", "method": {"name": "r²SCAN perturbation theory to third order, for the electrons at low frequency with the ions held", "program": "The DFT code, with our own scripts for the figures over directions", "known_error": "In our tests on 17 crystals with gaps over 1.5 eV in r²SCAN, a main entry was typically 15% from the one measured with infrared light and at worst 3 times it, in NaNO₂, and small entries were far rougher."}, "notes": ["The response has local fields but no excitons, and keeps r²SCAN's own gap, which is about 1.9 eV on its k-mesh, though a mesh can miss the band edges.", "d is half of χ⁽²⁾, in Voigt's notation with x, y and z along a, b and c. Symmetry, and Kleinman's at low frequency, gives the entries that aren't listed, and all change sign in the inverted crystal.", "A powder's d is Kurtz and Perry's root mean square over orientations, which ignores phase matching. The largest d is a size, without its sign.", "Copper's filled 3d levels lie too high in r²SCAN, which often makes the gap far too narrow, so the electrons' response may be several times too large.", "The remaining notes are on the crystal's structure and ground state.", "r²SCAN puts Cu's and Ag's filled d levels too high, so such a compound's gap is typically 0.6 to 1.1 eV too narrow, and can close."], "caution": "Some of these results are doubtful; see the notes after them.", "structure": {"cell": {"a": 7.526, "b": 18.361, "c": 5.542}, "sites": [["Na", "4b", 0.25, 0.171, 0], ["Cu", "4a", 0, 0, 0.0813], ["Cu", "4b", 0.25, 0.3971, 0.0673], ["Nb", "4b", 0.25, 0.3896, 0.5653], ["S", "4b", 0.25, 0.2936, 0.3066], ["S", "4b", 0.25, 0.4958, 0.3324], ["S", "8c", 0.0045, 0.3962, 0.8142]], "relaxed_in": "r²SCAN", "starting_structure": "a calculated one from the Materials Project"}, "values": {"powder_d_pm_per_V": 6.29, "largest_d_with_pump_and_harmonic_polarised_alike_pm_per_V": 9.45, "light_polarised_for_that_d": "at θ = 55° from z and φ = 0° from x", "d_pm_per_V": {"d31": 8.32, "d32": -6.43, "d33": -0.81}, "refractive_indices_for_light_polarised": {"along a": 2.152, "along b": 2.052, "along c": 2.357}, "miller_ratio_pm_per_V": 0.115}, "ground_state": {"method": "r²SCAN", "program": "dft", "energy_above_hull_meV_per_atom": 24, "magnetic_order": "none"}, "notes_on_the_results": {"notes": ["Miller's ratio is the powder's d over the cube of the mean linear susceptibility. The run bounds its own numerical error at 0.02 pm/V in an entry of d.", "A polar vibration, at 7 cm⁻¹, is too near zero to tell whether the crystal would distort.", "The remaining notes are on the crystal's structure and ground state.", "In a separate calculation of its elastic constants at 0 K, a strain lowered the structure's energy, so it came out mechanically unstable. These values are for it undistorted."]}, "run_times": {"this_property": ["r²SCAN DFPT Raman tensors and χ⁽²⁾ with their ground state (16 atoms, 48 k-points, 180-point k-mesh for the density and further k-points of its own for the field's response): 2.8 min on 16 vCPUs (Intel Xeon)."]}}